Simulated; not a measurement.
{"film": "amorphous MgSiO₃", "gas": "HF", "bond": "Mg–O", "reaction": "Mg–O + HF → Mg–F + H–O", "method": "Plane-wave PAW DFT in VASP 6.6.1, at Γ, in fixed periodic cells with one molecule and no spin. The learned potential PET-MAD, with D3(BJ), proposed paths from each bond's roomiest sides, chose the bonds that DFT repeats, and chose the optimiser's steps. r²SCAN+rVV10 converged every minimum and saddle on its own forces at 400 eV, and relaxed down both sides of each saddle. Vibrations, and the energies that an outcome or a doubt quotes, are also at those settings. The other energies are single points at those structures, at 600 eV and with harder PAW datasets for most non-metals, in r²SCAN+rVV10, r²SCAN, rev-vdW-DF2 and PBE0-D3(BJ), of which the last three may prefer other structures. The top and the products were also tried as a triplet and with opposed spins, in r²SCAN+rVV10.", "cells": "The film is modelled by 5 periodic cells, with no surface, which were chosen from 8 for a low energy and a wide gap. They were quenched from the melt, with springs to keep hot anions from pairing: 5 by the learned potential NEP89, under 1 GPa, at a median of about 9 K/ps. The learned potential PET-MAD-S 1.6 then annealed each briefly and kept whichever of 210 or more local disturbances lowered it, and r²SCAN+rVV10 relaxed it to zero stress. This record uses 3 of them, with their atoms relaxed again in VASP.", "atoms_in_a_cell": {"Mg": 22, "O": 66, "Si": 22}, "check_against_measurements": "These reactions missed our check against the literature, which is thin, and covers only H₂O and H₂ at Si–O, Ge–O, Si–Si and Si–N. With zero-point energies, r²SCAN+rVV10's lowest energies of reaction were 0.5 to 1.6 eV under four measured enthalpies, in silica, a sodium silicate and amorphous silicon, with one sign right. That mean error of 1.1 eV, or 530% of their size, misses both our first mark of 35% and the looser 0.3 eV that replaced it. Looking afterwards, we found each measured value between our lowest and typical ones, so these quickly made cells' most strained bonds are probably weaker than those that such measurements see. Only two of three measured orders were right, as H₂ came out harder to free from silicon than from its nitride. Two barriers met their mark of 25% on average, which says little: H₂'s release from silicon was 36% too high, and SiO₂'s typical barrier for H₂O matched a value that a model only extrapolates from the growth of cracks.", "known_errors": "In 14 such reactions of small molecules, all four functionals put the top too low against CCSD(T), by 0.16 to 0.23 eV on average (12 to 18%). So their agreement doesn't bound the error, and a rate may be 10³ to 10⁴ times too high at 25 °C, though tunnelling would raise the true one. Their energies of reaction were 0.03 to 0.05 eV off (4 to 8%). At 26 bonds in films, none of them a sulphide or selenide, our second DFT code agreed in r²SCAN+rVV10 to about 0.01 eV (1 to 2%). So did a 2×2×2 mesh, but for In₂O₃ and silicon's Si–Si, where it was 0.05 to 0.08 eV higher (3 to 13%). The search can miss the molecule's lowest pose near a bond, which leaves a barrier too low. The rest is by the learned potential. In a cell twice as wide, tops moved by 0.05 eV on average (3%) and products by 0.08 eV (13%), mostly down. The choice of random bonds leaves a typical value unsure by about 0.2 eV (11% of a top, and 27% of an energy of reaction), and a lowest value depends on these cells' few most strained bonds. The search is less sure in a film with a metal. In three of six such cases, twice the effort found a top or products 0.3 to 0.4 eV lower (about half the lowest values' mean size). It moved medians by up to 0.4 eV (45% of their mean size) for H₂O, and by up to 1.9 eV (160%) for HBr in Al₂O₃, so a large molecule's typical values in a dense film mean little.", "definitions": "The molecule H–Y splits across one of the film's bonds M–X, to give M–Y and X–H. Here M is Mg, X is O, and Y is the molecule's F. At a metal, Y usually ends among several cations, of which M is only one and needn't be the nearest, so a film's different bonds can give much the same products. Energies over the free gas include the strain of making room in a cell of fixed volume, which a surface would spare, and which can outweigh the bonds' own energies in a dense film or for a large molecule. The molecule reacts alone, inside the film. A second molecule, a surface, a charge or a radical can lower the barrier greatly. Other reactions, as where H goes to an atom that isn't bonded to M, weren't searched, and may be easier or end lower. These products too may lie lower once they have moved further apart. The top is the path's highest saddle, and the barrier counts from the lowest minimum found before it, which is usually the intact molecule near the bond or bound to M. Its way through the film to that minimum isn't included, and may be the slower step. The potential also proposed other forms of the molecule and of the products near the path's two ends, and the ways between those and the path weren't followed. The energy of reaction is that of the products' lowest form found. Where the film relaxed lower once the gas was taken away, energies count from that. Rates are for one bond, by harmonic transition-state theory, with no tunnelling or back reaction. Only the molecule, M, X and X's own H vibrate, none more softly than 60 cm⁻¹. A prefactor goes with the barrier as given, and so holds the zero-point term. The rate at 1 bar is the rate once there times the chance that a molecule is there, in equilibrium with an ideal gas, and free energies have each gas at 1 bar. The film needn't last at these temperatures.", "search": "The cells have 313 such bonds. The potential searched 24 at random, and 24 more whose tops or products were their cell's lowest in a quicker look at the rest. At the random ones it found the molecule falling apart once it was put there at 8, the molecule splitting at another bond first at 8, a saddle at 4, products that didn't last at 3 and no path at 1. Those counts aren't DFT's.", "summary_eV": {"the lowest top over the free gas": {"note": "Of the 6 bonds studied, the molecule falls apart with no barrier once it's put there at 4. The lowest start with no barrier lies about 0.8 eV under the free gas, in r²SCAN+rVV10. By the potential, the molecule splits at another bond first at 8 of 24 random bonds, so it may have easier ways to react."}, "the barrier at the bond with the lowest top": {"note": "Of the 6 bonds studied, the molecule falls apart with no barrier once it's put there at 4. By the potential, the molecule splits at another bond first at 8 of 24 random bonds, so it may have easier ways to react."}, "a typical top over the free gas": {"note": "Of the 3 typical bonds studied, the molecule falls apart with no barrier once it's put there at 2."}, "a typical barrier": {"note": "None is given at a metal, where it would mostly measure dragging a bound molecule from another cation to a crowded bond."}, "a typical energy of reaction": {"r²SCAN+rVV10": -0.37, "r²SCAN": -0.2, "rev-vdW-DF2": -0.13, "PBE0-D3(BJ)": -0.22, "note": "It's over 3 bonds. The potential found a path of this reaction's own at only 12 of 24 random bonds. M and X stay bonded at 1 of them."}}, "methods_agree_on": {"the sign of the lowest energy of reaction": true, "the sign of a typical energy of reaction": true, "the order of the bonds' tops": true, "the order of their energies of reaction": true}, "bonds": [{"cell": 1, "atoms_M_and_X": [2, 26], "chosen_for": "being typical", "outcome": "Once put beside the bond, the molecule falls apart with no barrier. It was let go from a structure that the potential had relaxed with the molecule held together, which is no minimum, and which r²SCAN+rVV10 at 400 eV puts about 0.4 eV over the free gas. The products' lowest form is 0.13 eV under the path's own end.", "over_the_free_gas_and_the_bare_film_eV": {"products": {"r²SCAN+rVV10": -0.66, "r²SCAN": -0.48, "rev-vdW-DF2": -0.33, "PBE0-D3(BJ)": -0.52}}, "r²SCAN+rVV10": {"zero-point_energies_to_add_eV": {"products": 0.12}, "bare_film": {"M's_neighbours_Å": "O 1.98, O 2.05, O 2.06, O 2.07, O 2.35, O 2.41", "X's_neighbours_Å": "Si 1.64, Mg 2.01, Mg 2.26, Mg 2.35", "angles_at_X_from_M_degrees": [79, 113, 126], "distances_Å": {"M–X": 2.35}, "Bader_charges": {"M": 1.7, "X": -1.65}, "gap_at_Γ_eV": {"r²SCAN+rVV10": 4.46, "PBE0-D3(BJ)": 6.43}}, "products": {"distances_Å": {"M–X": 3.17, "M–Y": 2.01, "Y–H": 3.33, "X–H": 0.97}, "Bader_charges": {"M": 1.71, "X": -1.45, "Y": -0.87, "H": 0.63}, "Y's_neighbours_Å": "Mg 1.95, Mg 2.01", "other_bonds_changed": {"made": {"Mg–O": 4, "Mg–F(Y)": 1}, "parted": {"Mg–O(X)": 1, "Mg–O": 1}}, "gap_at_Γ_eV": {"r²SCAN+rVV10": 4.38, "PBE0-D3(BJ)": 6.35}}, "atoms_about_M_in_the_products_Å": "Mg(M) 0.00 0.00 0.00; F(Y) -1.97 -0.13 -0.38; O 1.82 -0.77 -0.39; O 0.36 1.96 -0.45; O -0.25 -1.81 0.99; O 0.31 0.76 1.97; O -0.43 0.44 -2.33; Si -0.15 2.05 -1.99; Mg -0.66 -0.85 2.72; Mg -0.43 2.59 1.34; Si -1.12 -2.93 0.20; O(X) -2.47 -0.17 1.98; O -2.26 2.24 0.48; O -2.09 -2.65 -0.99; Si -3.21 1.18 1.23; Mg -3.48 -1.19 -0.99; H(H) -2.96 -0.39 2.79; O -1.40 -2.16 3.81; O -4.59 0.55 0.68; O -2.02 0.80 4.32; O -3.66 2.03 2.59; Si -2.59 2.29 3.77", "rates": {"25 °C": {"free_energy_of_reaction_eV": -0.13}, "400 °C": {"free_energy_of_reaction_eV": 0.45}, "900 °C": {"free_energy_of_reaction_eV": 1.19}}}}, {"cell": 1, "atoms_M_and_X": [9, 28], "chosen_for": "a low top", "outcome": "Once put beside the bond, the molecule falls apart with no barrier. It was let go from a structure that the potential had relaxed with the molecule held together, which is no minimum, and which r²SCAN+rVV10 at 400 eV puts about 0.8 eV under the free gas. M and X stay bonded in the products.", "over_the_free_gas_and_the_bare_film_eV": {"products": {"r²SCAN+rVV10": -0.9, "r²SCAN": -0.72, "rev-vdW-DF2": -0.72, "PBE0-D3(BJ)": -0.73}}, "r²SCAN+rVV10": {"zero-point_energies_to_add_eV": {"products": 0.06}, "bare_film": {"M's_neighbours_Å": "O 1.86, O 2.01, O 2.05, O 2.15, O 2.28", "X's_neighbours_Å": "Si 1.56, Mg 1.86", "angles_at_X_from_M_degrees": [148], "distances_Å": {"M–X": 1.86}, "Bader_charges": {"M": 1.7, "X": -1.6}, "gap_at_Γ_eV": {"r²SCAN+rVV10": 4.46, "PBE0-D3(BJ)": 6.43}}, "products": {"distances_Å": {"M–X": 2.02, "M–Y": 2.0, "Y–H": 1.38, "X–H": 1.06}, "Bader_charges": {"M": 1.7, "X": -1.53, "Y": -0.83, "H": 0.68}, "Y's_neighbours_Å": "Mg 2.00", "gap_at_Γ_eV": {"r²SCAN+rVV10": 4.43, "PBE0-D3(BJ)": 6.4}}, "atoms_about_M_in_the_products_Å": "Mg(M) 0.00 0.00 0.00; F(Y) -1.84 -0.77 0.19; O(X) 0.00 -1.41 1.44; H(H) -1.00 -1.36 1.11; O -0.72 0.77 -1.75; O 1.62 1.28 -0.40; O 1.00 -1.25 -1.43; O -0.61 1.28 1.76; Mg 1.33 0.63 -2.34; Si 0.60 -2.74 2.11; O -0.85 -3.17 -1.30; O 0.83 0.06 3.66; O 0.26 -3.97 1.09; O 2.13 -2.72 2.50; O -3.38 -3.11 0.42; O -0.17 -3.07 3.53; O -4.73 -0.91 -0.40", "rates": {"25 °C": {"free_energy_of_reaction_eV": -0.43}, "400 °C": {"free_energy_of_reaction_eV": 0.14}, "900 °C": {"free_energy_of_reaction_eV": 0.87}}}}, {"cell": 1, "atoms_M_and_X": [21, 74], "chosen_for": "a low top", "outcome": "Once put beside the bond, the molecule falls apart with no barrier. It was let go from a structure that the potential had relaxed with the molecule held together, which is no minimum, and which r²SCAN+rVV10 at 400 eV puts about 0.8 eV under the free gas. M and X stay bonded in the products.", "over_the_free_gas_and_the_bare_film_eV": {"products": {"r²SCAN+rVV10": -1.42, "r²SCAN": -1.26, "rev-vdW-DF2": -1.09, "PBE0-D3(BJ)": -1.31}}, "r²SCAN+rVV10": {"zero-point_energies_to_add_eV": {"products": 0.12}, "bare_film": {"M's_neighbours_Å": "O 1.96, O 2.03, O 2.06, O 2.21, O 2.25", "X's_neighbours_Å": "Si 1.64, Mg 2.03, Mg 2.06", "angles_at_X_from_M_degrees": [132, 134], "distances_Å": {"M–X": 2.03}, "Bader_charges": {"M": 1.71, "X": -1.64}, "gap_at_Γ_eV": {"r²SCAN+rVV10": 4.46, "PBE0-D3(BJ)": 6.43}}, "products": {"distances_Å": {"M–X": 2.41, "M–Y": 2.02, "Y–H": 1.54, "X–H": 1.0}, "Bader_charges": {"M": 1.71, "X": -1.54, "Y": -0.86, "H": 0.66}, "Y's_neighbours_Å": "Mg 1.93, Mg 2.02", "other_bonds_changed": {"made": {"Mg–F(Y)": 1}, "parted": {"Mg–O": 1}}, "gap_at_Γ_eV": {"r²SCAN+rVV10": 4.71, "PBE0-D3(BJ)": 6.66}}, "rates": {"25 °C": {"free_energy_of_reaction_eV": -0.88}, "400 °C": {"free_energy_of_reaction_eV": -0.29}, "900 °C": {"free_energy_of_reaction_eV": 0.49}}}}, {"cell": 2, "atoms_M_and_X": [4, 66], "chosen_for": "low products", "outcome": "The path has one saddle. The barrier counts from another minimum of the molecule's, which lies 0.40 eV under the path's start. With the rest of the film held, the reacting atoms have no unstable vibration at the top, so their softest stands in for it, and any rate is rougher. The products' lowest form is 1.62 eV under the path's own end.", "over_the_free_gas_and_the_bare_film_eV": {"before the top": {"r²SCAN+rVV10": -1.17, "r²SCAN": -1.01, "rev-vdW-DF2": -0.97, "PBE0-D3(BJ)": -1.04}, "top": {"r²SCAN+rVV10": -0.14, "r²SCAN": 0.06, "rev-vdW-DF2": -0.02, "PBE0-D3(BJ)": 0.05}}, "barrier_eV": {"r²SCAN+rVV10": 1.03, "r²SCAN": 1.06, "rev-vdW-DF2": 0.95, "PBE0-D3(BJ)": 1.1}, "r²SCAN+rVV10": {"zero-point_energies_to_add_eV": {"before the top": 0.05, "top": 0.05, "products": 0.1}, "film_relaxed_lower_by_eV": 0.31, "bare_film": {"M's_neighbours_Å": "O 1.97, O 2.02, O 2.09, O 2.16, O 2.34", "X's_neighbours_Å": "Si 1.60, Mg 1.92, Mg 2.02", "angles_at_X_from_M_degrees": [91, 137], "distances_Å": {"M–X": 2.02}, "Bader_charges": {"M": 1.72, "X": -1.63}, "gap_at_Γ_eV": {"r²SCAN+rVV10": 3.97, "PBE0-D3(BJ)": 5.9}}, "before the top": {"distances_Å": {"M–X": 2.04, "M–Y": 1.93, "Y–H": 1.19, "X–H": 3.74}, "Bader_charges": {"M": 1.73, "X": -1.63, "Y": -0.82, "H": 0.69}, "Y's_neighbours_Å": "H 1.19, Mg 1.93", "other_bonds_changed": {"made": {"Mg(M)–O": 1, "Mg–O": 5}, "parted": {"Mg(M)–O": 1, "Mg–O": 6}}, "gap_at_Γ_eV": {"r²SCAN+rVV10": 3.82, "PBE0-D3(BJ)": 5.74}}, "top": {"distances_Å": {"M–X": 2.38, "M–Y": 2.02, "Y–H": 1.03, "X–H": 1.46}, "Bader_charges": {"M": 1.71, "X": -1.59, "Y": -0.8, "H": 0.71}, "other_bonds_changed": {"made": {"Mg(M)–O": 2, "Mg–O": 4}, "parted": {"Mg(M)–O": 2, "Mg–O": 3}}, "gap_at_Γ_eV": {"r²SCAN+rVV10": 4.26, "PBE0-D3(BJ)": 6.19}}, "products": {"distances_Å": {"M–X": 3.5, "M–Y": 1.89, "Y–H": 5.28, "X–H": 0.99}, "Bader_charges": {"M": 1.74, "X": -1.53, "Y": -0.87, "H": 0.67}, "Y's_neighbours_Å": "Mg 1.89, Mg 1.93", "other_bonds_changed": {"made": {"Mg(M)–O": 2, "Mg–F(Y)": 1}, "parted": {"Mg(M)–O": 3, "Mg–O": 1}}, "gap_at_Γ_eV": {"r²SCAN+rVV10": 4.53, "PBE0-D3(BJ)": 6.46}}, "rates": {"25 °C": {"log10_prefactor_per_s": 12.6, "log10_rate_once_there_per_s": -4.8, "log10_rate_at_1_bar_per_s": -4.8, "its_range_over_the_methods": [-5.9, -3.5]}, "400 °C": {"log10_prefactor_per_s": 12.8, "log10_rate_once_there_per_s": 5.1, "log10_rate_at_1_bar_per_s": 5.0, "its_range_over_the_methods": [4.2, 5.0]}, "900 °C": {"log10_prefactor_per_s": 12.9, "log10_rate_once_there_per_s": 8.4, "log10_rate_at_1_bar_per_s": 5.6, "its_range_over_the_methods": [4.7, 5.6]}}}, "doubts": ["Some of these results are doubtful; see the notes after them."], "notes_on_the_results": {"doubts": ["The path's own end is only 0.05 eV under its top, so the way on to the products' lowest form may pass higher."]}}, {"cell": 2, "atoms_M_and_X": [4, 75], "chosen_for": "being typical", "outcome": "The path has one saddle. The barrier counts from another minimum of the molecule's, which lies 0.26 eV under the path's start. That minimum was found close by in another search, which may not be among these runs. In the settled film from which these energies count, M and X have parted with no gas.", "over_the_free_gas_and_the_bare_film_eV": {"before the top": {"r²SCAN+rVV10": -0.8, "r²SCAN": -0.61, "rev-vdW-DF2": -0.65, "PBE0-D3(BJ)": -0.63}, "top": {"r²SCAN+rVV10": 0.39, "r²SCAN": 0.59, "rev-vdW-DF2": 0.43, "PBE0-D3(BJ)": 0.63}, "products": {"r²SCAN+rVV10": 0.2, "r²SCAN": 0.38, "rev-vdW-DF2": 0.21, "PBE0-D3(BJ)": 0.41}}, "barrier_eV": {"r²SCAN+rVV10": 1.19, "r²SCAN": 1.2, "rev-vdW-DF2": 1.08, "PBE0-D3(BJ)": 1.26}, "r²SCAN+rVV10": {"zero-point_energies_to_add_eV": {"before the top": 0.07, "top": 0.08, "products": 0.1}, "top's_imaginary_wavenumber_with_the_rest_of_the_film_held_per_cm": 262, "film_relaxed_lower_by_eV": 0.31, "bare_film": {"M's_neighbours_Å": "O 1.98, O 2.02, O 2.10, O 2.16, O 2.33", "X's_neighbours_Å": "Si 1.64, Si 1.65", "angles_at_X_from_M_degrees": [77, 149], "distances_Å": {"M–X": 3.05}, "Bader_charges": {"M": 1.72, "X": -1.64}, "gap_at_Γ_eV": {"r²SCAN+rVV10": 3.96, "PBE0-D3(BJ)": 5.89}}, "before the top": {"distances_Å": {"M–X": 3.09, "M–Y": 2.01, "Y–H": 1.03, "X–H": 2.54}, "Bader_charges": {"M": 1.72, "X": -1.64, "Y": -0.81, "H": 0.73}, "Y's_neighbours_Å": "H 1.03, Mg 2.01", "other_bonds_changed": {"made": {"Mg(M)–O": 1, "Mg–O": 3}, "parted": {"Mg(M)–O": 1, "Mg–O": 4}}, "gap_at_Γ_eV": {"r²SCAN+rVV10": 4.07, "PBE0-D3(BJ)": 5.99}}, "top": {"distances_Å": {"M–X": 3.01, "M–Y": 1.95, "Y–H": 2.13, "X–H": 0.99}, "Bader_charges": {"M": 1.71, "X": -1.54, "Y": -0.87, "H": 0.7}, "other_bonds_changed": {"made": {"Mg(M)–O": 1, "Mg–O": 3, "Mg–F(Y)": 1}, "parted": {"Mg(M)–O": 1, "Mg–O": 1}}, "gap_at_Γ_eV": {"r²SCAN+rVV10": 4.3, "PBE0-D3(BJ)": 6.23}}, "products": {"distances_Å": {"M–X": 2.88, "M–Y": 1.96, "Y–H": 3.17, "X–H": 1.0}, "Bader_charges": {"M": 1.72, "X": -1.54, "Y": -0.88, "H": 0.69}, "Y's_neighbours_Å": "Mg 1.96, Mg 2.01", "other_bonds_changed": {"made": {"Mg(M)–O": 1, "Mg–O": 3, "Mg–F(Y)": 1}, "parted": {"Mg(M)–O": 1, "Mg–O": 1}}, "gap_at_Γ_eV": {"r²SCAN+rVV10": 4.29, "PBE0-D3(BJ)": 6.22}}, "rates": {"25 °C": {"log10_prefactor_per_s": 12.6, "log10_rate_once_there_per_s": -7.5, "log10_rate_at_1_bar_per_s": -7.5, "its_range_over_the_methods": [-8.7, -5.7], "free_energy_of_reaction_eV": 0.7}, "400 °C": {"log10_prefactor_per_s": 13.0, "log10_rate_once_there_per_s": 4.1, "log10_rate_at_1_bar_per_s": 2.0, "its_range_over_the_methods": [0.2, 2.0], "free_energy_of_reaction_eV": 1.28}, "900 °C": {"log10_prefactor_per_s": 13.1, "log10_rate_once_there_per_s": 8.0, "log10_rate_at_1_bar_per_s": 3.5, "its_range_over_the_methods": [2.5, 3.5], "free_energy_of_reaction_eV": 2.01}}}}, {"cell": 3, "atoms_M_and_X": [2, 23], "chosen_for": "being typical", "outcome": "Once put beside the bond, the molecule falls apart with no barrier. It was let go from a structure that the potential had relaxed with the molecule held together, which is no minimum, and which r²SCAN+rVV10 at 400 eV puts about 0.1 eV over the free gas. M and X stay bonded in the products.", "over_the_free_gas_and_the_bare_film_eV": {"products": {"r²SCAN+rVV10": -0.65, "r²SCAN": -0.5, "rev-vdW-DF2": -0.26, "PBE0-D3(BJ)": -0.57}}, "r²SCAN+rVV10": {"zero-point_energies_to_add_eV": {"products": 0.12}, "bare_film": {"M's_neighbours_Å": "O 1.97, O 2.01, O 2.03, O 2.06, O 2.20", "X's_neighbours_Å": "Si 1.62, Mg 2.03, Mg 2.11", "angles_at_X_from_M_degrees": [121, 124], "distances_Å": {"M–X": 2.03}, "Bader_charges": {"M": 1.7, "X": -1.64}, "gap_at_Γ_eV": {"r²SCAN+rVV10": 4.24, "PBE0-D3(BJ)": 6.2}}, "products": {"distances_Å": {"M–X": 2.06, "M–Y": 2.17, "Y–H": 1.35, "X–H": 1.02}, "Bader_charges": {"M": 1.7, "X": -1.54, "Y": -0.83, "H": 0.67}, "Y's_neighbours_Å": "Mg 1.90, Mg 2.17", "other_bonds_changed": {"made": {"Mg–F(Y)": 1, "Mg–O(X)": 1}, "parted": {"Mg–O(X)": 1}}, "gap_at_Γ_eV": {"r²SCAN+rVV10": 4.37, "PBE0-D3(BJ)": 6.33}}, "rates": {"25 °C": {"free_energy_of_reaction_eV": -0.13}, "400 °C": {"free_energy_of_reaction_eV": 0.45}, "900 °C": {"free_energy_of_reaction_eV": 1.21}}}}], "run_times": ["r²SCAN+rVV10 relaxation of the film alone, in VASP, 3 runs (110 atoms): 172 to 231 s each on 16 vCPUs (AMD EPYC).", "a search for the reaction's paths with the learned potential PET-MAD and D3(BJ), 3 runs (112 atoms): 6,696 to 9,671 s each on 8 vCPUs (AMD EPYC).", "r²SCAN+rVV10 search for the saddle and its two sides, in VASP, with the learned potential PET-MAD choosing the steps, 6 runs (112 atoms): 515 to 1,503 s each on 16 vCPUs (AMD EPYC, Intel Xeon).", "r²SCAN+rVV10 relaxation of the products, in VASP, with the learned potential PET-MAD choosing the steps, 6 runs (112 atoms): 155 to 265 s each on 16 vCPUs (AMD EPYC, Intel Xeon).", "single points in r²SCAN+rVV10, then rev-vdW-DF2, then r²SCAN, then PBE0-D3(BJ), in VASP, 15 runs (2 to 112 atoms): 238 to 1,581 s each on 16 vCPUs (AMD EPYC, Intel Xeon).", "r²SCAN+rVV10 vibrations of the reacting atoms, by finite differences, in VASP, 16 runs (110 to 112 atoms): 442 to 1,315 s each on 16 vCPUs (AMD EPYC, Intel Xeon).", "r²SCAN+rVV10 single points with no spin, opposed spins and as a triplet, in VASP, 8 runs (112 atoms): 462 to 1,971 s each on 16 vCPUs (AMD EPYC, Intel Xeon).", "r²SCAN+rVV10 relaxation of the film once the gas is taken out, in VASP, with the learned potential PET-MAD choosing the steps, 6 runs (110 atoms): 186 to 581 s each on 16 vCPUs (AMD EPYC).", "r²SCAN+rVV10 relaxation and vibrations of the free gas, in VASP (2 atoms): 341 s on 16 vCPUs (Intel Xeon)."]}